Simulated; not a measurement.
{"material": "amorphous Zr₃₆Ta₃₃Si₃₁ oxide", "family": "amorphous high-κ oxides", "design": {"base": "Zr", "second": "Si", "second_percent": 31, "third": "Ta", "third_percent": 33, "fourth": null, "fourth_percent": 0, "nitrogen": 0}, "nominal_atomic_percent": {"O": 68.4, "Si": 9.79, "Ta": 10.43, "Zr": 11.37}, "method": "One cell of this glass, which learned potentials quenched from the melt and DFT then relaxed. One cell's values scatter about the glass's. Springs kept the hot anions from pairing. So fast a quench leaves more disorder than a real glass has, and the composition may really crystallise or unmix. VASP then calculated the cells in r²SCAN+rVV10 at one k-point, without spin. A cell counts as relaxed if no force is over 0.15 eV/Å. A learned potential proposes how the ions follow a strain or a field, and directions in which it slides are pinned. That can leave one cell's modulus a fifth too high. The moduli are Voigt's averages, an upper bound. Neighbours are counted within 1.32 times the cation's usual distance to its three nearest anions, and their means are over the cations. The mean bond length averages each kind of bond's median. The formation energy is from the elements' crystals and molecules, whose runs had their own cutoff and k-meshes, with no correction. The electrons' responses are plain r²SCAN's. The spectrum is of independent electrons on a finer mesh, with the empty bands raised by HSE06's shift. Tauc's line is fitted where α is 30,000 to 200,000 per cm, and no gap is given where it ends well below the cells' lowest transitions. The index is at 633 nm, from ε∞ in a finite field, with that spectrum's dispersion.", "check_against_measurements": {"summary": "Against measurements on dense films and bulk glasses of oxides and oxynitrides, this method's mean error, and its root-mean-square error in a change, were: density 1% low and 5% (45 cases); Young's modulus 18% low and 21% (29 cases); index 1% high and 3% (34 cases); dielectric constant κ 3% low and 37% (76 cases); Tauc gap 13% low and 23% (31 cases, and 1 with no value). Over amorphous materials of all sorts, they were 1% high and 2% for 50 bond lengths, and 1% high and 13% for 53 coordination numbers. No formation energy or thermal conductivity was compared.", "properties": {"density": {"bar": "met", "least_change_taken_as_resolved": "12%"}, "Young's modulus": {"bar": "missed, with an error in a change of 21% (23% among films), against a bar of 11% and 64% for predicting no change", "least_change_taken_as_resolved": "26%"}, "refractive index": {"bar": "missed, with an error in a change of 4.1% among films, against a bar of 3.5% and 19% for predicting no change", "least_change_taken_as_resolved": "7%"}, "dielectric constant κ": {"bar": "missed, with an error in a change of 37% (45% among films), against a bar of 15% and 90% for predicting no change", "least_change_taken_as_resolved": "57%"}, "Tauc gap": {"bar": "missed, with an error in a change of 23%, against a bar of 9% and 39% for predicting no change", "least_change_taken_as_resolved": "26%"}, "mean bond length": {"bar": "missed, with an error in a change of 2.7% among films, against a bar of 2% and 22% for predicting no change", "least_change_taken_as_resolved": "4%"}, "mean coordination number": {"bar": "missed, with an error in a change of 13% (15% among films), against a bar of 10% and 69% for predicting no change", "least_change_taken_as_resolved": "17%"}}}, "known_limit": "In the comparison with measurements, five of nine films with much La or Zr had a calculated κ of 1.6 to 1.8 times the measured one, though two of LaLuO₃ had a third too little. So a rise in κ that comes from adding either may not be real.", "atoms_in_the_cell": {"O": 67, "Si": 9, "Ta": 10, "Zr": 12}, "density_g_per_cm3": 5.353, "mean_coordination": 5.258, "mean_bond_length_angstrom": 1.956, "formation_energy_ev_per_atom": -3.201, "static_dielectric_constant": 14.25, "refractive_index": 1.948, "tauc_gap_ev": 4.999, "electronic_dielectric_constant": 3.675, "hse06_gap_between_levels_at_gamma_ev": 4.774, "failures": ["It gave no elastic constants. They came out unstable, which this method's noise can cause."], "structure_from_the_learned_potential": {"cubic_cell_side_angstrom": 10.993, "positions_angstrom": {"O": [[6.112, 4.402, 7.02], [9.055, 5.186, 3.093], [0.336, 2.757, 8.101], [6.916, 8.598, 0.916], [9.96, 1.4, 4.792], [0.752, 9.45, 4.534], [4.578, 7.335, 0.651], [3.049, 7.391, 5.26], [6.631, 5.969, 1.236], [5.594, 7.872, 3.041], [5.524, 7.166, 6.925], [8.791, 9.822, 10.952], [9.609, 3.976, 0.791], [7.506, 10.21, 3.389], [6.874, 0.724, 10.107], [0.288, 8.135, 7.167], [1.505, 4.192, 1.792], [2.578, 8.768, 7.797], [9.997, 4.424, 5.429], [5.347, 0.575, 4.086], [0.294, 9.818, 9.69], [8.466, 2.019, 2.63], [7.542, 3.761, 4.962], [5.45, 5.836, 9.184], [6.006, 3.764, 2.697], [3.409, 4.922, 3.668], [9.395, 7.853, 3.342], [2.179, 2.008, 5.888], [2.441, 8.26, 10.467], [6.907, 3.325, 0.19], [1.21, 4.604, 6.626], [7.476, 0.574, 5.711], [9.085, 9.395, 6.497], [3.642, 4.98, 6.469], [1.542, 10.854, 0.937], [10.638, 8.669, 1.117], [0.734, 6.675, 4.862], [4.996, 9.892, 8.932], [4.426, 1.112, 7.13], [7.73, 5.97, 7.883], [7.67, 8.626, 8.748], [2.285, 0.355, 8.804], [5.985, 9.437, 5.425], [10.642, 1.713, 10.602], [3.673, 4.513, 0.177], [4.629, 2.858, 5.336], [0.062, 2.089, 2.499], [1.607, 6.28, 8.773], [2.985, 10.161, 5.926], [2.252, 2.249, 0.154], [9.198, 0.329, 8.441], [1.033, 4.248, 10.338], [2.687, 10.889, 3.23], [5.383, 2.932, 9.291], [1.35, 3.903, 4.332], [2.839, 3.619, 8.763], [10.211, 7.723, 9.578], [4.168, 9.935, 0.75], [2.442, 8.3, 2.054], [8.876, 2.719, 7.118], [10.022, 10.749, 2.657], [8.787, 6.645, 5.793], [4.909, 1.643, 0.571], [5.888, 5.919, 4.649], [0.086, 0.614, 6.803], [3.14, 2.341, 2.968], [9.975, 5.298, 8.012]], "Si": [[3.411, 8.507, 0.783], [6.043, 2.034, 10.511], [6.591, 10.721, 4.637], [5.945, 7.434, 1.561], [9.801, 1.293, 3.178], [10.158, 9.045, 10.61], [2.605, 3.623, 10.382], [2.377, 3.758, 3.045], [6.107, 5.928, 7.72]], "Ta": [[0.175, 3.032, 0.83], [1.64, 8.626, 5.85], [9.153, 0.239, 6.599], [9.859, 6.317, 4.324], [3.63, 10.568, 7.862], [2.348, 5.422, 5.255], [1.301, 8.076, 9.017], [8.494, 4.382, 6.585], [5.776, 4.104, 4.487], [0.635, 4.626, 8.418]], "Zr": [[7.974, 3.836, 2.049], [0.181, 0.8, 8.922], [9.042, 7.682, 7.689], [5.542, 4.886, 10.857], [6.736, 9.741, 10.059], [8.657, 9.279, 2.133], [3.509, 1.006, 4.739], [3.271, 0.764, 1.365], [5.144, 7.723, 5.022], [0.347, 2.617, 5.939], [4.387, 3.178, 7.441], [1.079, 9.727, 2.422]]}}, "structure_relaxed_by_dft": {"cubic_cell_side_angstrom": 10.947, "positions_angstrom": {"O": [[6.08, 4.36, 6.998], [9.099, 5.13, 3.022], [0.326, 2.737, 8.048], [6.831, 8.725, 1.012], [9.936, 1.378, 4.761], [0.689, 9.42, 4.512], [4.585, 7.258, 0.779], [3.03, 7.32, 5.249], [6.716, 6.153, 1.45], [5.463, 8.038, 3.165], [5.37, 7.085, 7.051], [8.79, 9.75, 10.917], [9.489, 3.945, 0.716], [7.556, 10.107, 3.516], [6.979, 0.772, 10.24], [0.268, 8.11, 7.153], [1.47, 4.203, 1.758], [2.59, 8.701, 7.734], [9.937, 4.39, 5.376], [5.327, 0.472, 4.018], [0.313, 9.742, 9.64], [8.392, 1.998, 2.622], [7.447, 3.845, 4.835], [5.515, 5.676, 9.303], [5.906, 3.921, 2.569], [3.439, 4.877, 3.604], [9.379, 7.804, 3.332], [2.202, 2.021, 5.858], [2.472, 8.153, 10.426], [6.743, 3.436, 0.119], [1.2, 4.594, 6.563], [7.429, 0.665, 5.714], [9.017, 9.378, 6.462], [3.676, 4.892, 6.369], [1.536, 10.76, 0.873], [10.616, 8.588, 1.128], [0.738, 6.673, 4.863], [5.034, 9.931, 8.906], [4.411, 0.986, 6.869], [7.674, 5.954, 7.826], [7.663, 8.588, 8.748], [2.328, 0.358, 8.7], [6.002, 9.45, 5.61], [10.582, 1.685, 10.562], [3.637, 4.471, 0.186], [4.674, 2.809, 5.217], [0.049, 2.12, 2.476], [1.642, 6.226, 8.682], [3.014, 10.023, 5.82], [2.205, 2.226, 0.119], [9.163, 0.338, 8.435], [1.021, 4.236, 10.265], [2.64, 10.838, 3.184], [5.387, 2.552, 8.998], [1.351, 3.889, 4.282], [2.851, 3.58, 8.687], [10.197, 7.633, 9.552], [4.149, 9.849, 0.763], [2.402, 8.21, 2.076], [8.807, 2.702, 7.027], [9.999, 10.726, 2.602], [8.728, 6.611, 5.743], [4.848, 1.65, 0.498], [5.85, 6.01, 4.662], [0.098, 0.593, 6.775], [3.123, 2.316, 2.905], [9.908, 5.266, 7.937]], "Si": [[3.38, 8.429, 0.817], [6.01, 2.053, 10.415], [6.579, 10.669, 4.691], [5.922, 7.562, 1.728], [9.755, 1.301, 3.149], [10.142, 8.957, 10.573], [2.6, 3.59, 10.296], [2.367, 3.733, 2.984], [6.046, 5.844, 7.789]], "Ta": [[0.141, 3.045, 0.792], [1.595, 8.564, 5.797], [9.104, 0.273, 6.582], [9.84, 6.259, 4.301], [3.655, 10.462, 7.774], [2.365, 5.385, 5.212], [1.315, 8.014, 8.974], [8.397, 4.376, 6.52], [5.654, 4.203, 4.396], [0.618, 4.609, 8.355]], "Zr": [[7.944, 3.829, 2.053], [0.213, 0.783, 8.891], [8.992, 7.653, 7.652], [5.476, 5.076, 0.195], [6.754, 9.77, 10.058], [8.644, 9.249, 2.153], [3.524, 0.976, 4.691], [3.245, 0.749, 1.312], [5.094, 7.777, 5.17], [0.352, 2.609, 5.893], [4.375, 3.034, 7.341], [1.068, 9.685, 2.411]]}}, "run_times": ["melt and quench on the learned potential PET-MAD-S 1.6 (with VASP's single points, to correct its pressure), 6 runs (98 to 102 atoms): 5,933 to 6,656 s each on 4 vCPUs (AMD EPYC, Intel Xeon).", "r²SCAN+rVV10 relaxation in VASP, 6 runs (98 to 102 atoms): 404 to 1,413 s each on 16 vCPUs (AMD EPYC, Intel Xeon).", "r²SCAN response to a field in VASP, 4 runs (98 atoms): 2,611 to 3,160 s each on 16 vCPUs (AMD EPYC).", "r²SCAN+rVV10 force constants in VASP, 4 runs (98 atoms): 456 to 921 s each on 16 vCPUs (AMD EPYC).", "r²SCAN+rVV10 elastic constants in VASP, 5 runs (98 to 102 atoms): 624 to 1,591 s each on 16 vCPUs (AMD EPYC, Intel Xeon).", "HSE06 levels in VASP, 4 runs (98 atoms): 310 to 538 s each on 16 vCPUs (AMD EPYC).", "r²SCAN optical spectrum in VASP, 4 runs (98 atoms): 636 to 972 s each on 16 vCPUs (AMD EPYC, Intel Xeon).", "r²SCAN+rVV10 elastic constants in VASP, with no result: 1,078 s on 16 vCPUs (AMD EPYC)."]}